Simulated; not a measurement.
{"formula": "La3Ir4Ge4", "space_group": "Immm", "property": "plasma frequency and Fermi velocity", "method": {"name": "r²SCAN", "program": "The DFT code and BoltzTraP2 26.3.1", "known_error": "In our tests on 28 metals, its plasma frequencies missed the measured ones by 13% in the median and were mostly too high, most of all in the magnets Fe and FeSn, at 1.7 and 2.6 times the measured."}, "notes": ["BoltzTraP2 interpolated the bands from 410 irreducible k-points. The sums over the Fermi surface are at 300 K, without spin–orbit coupling. The plasma frequency is Drude's, unscreened. All electrons are taken to have one mean free path λ, which isn't calculated. Correlations that make electrons heavier are left out."], "values": {"plasma_frequency_eV": 2.81, "rms_fermi_velocity_1e5_m_per_s": 3.61, "resistivity_times_mean_free_path_1e-16_ohm_m2": 24.3, "lowest_plasma_frequency_eV": 1.94, "highest_plasma_frequency_eV": 3.38, "resistivity_times_mean_free_path_along_best_axis_1e-16_ohm_m2": 15.8, "resistivity_times_mean_free_path_along_worst_axis_1e-16_ohm_m2": 47.5}, "structure": {"cell": {"a": 4.202, "b": 4.241, "c": 25.372}, "sites": [["La", "2a", 0, 0, 0], ["La", "4j", 0.5, 0, 0.3554], ["Ir", "4i", 0, 0, 0.2496], ["Ir", "4j", 0.5, 0, 0.1001], ["Ge", "4i", 0, 0, 0.4505], ["Ge", "4j", 0.5, 0, 0.1979]], "relaxed_in": "r²SCAN", "starting_structure": "a calculated one, made by putting other elements into a structure from the Materials Project or the Crystallography Open Database and relaxing it with the learned potential PET-OMat"}, "ground_state": {"method": "r²SCAN", "program": "dft", "energy_above_hull_meV_per_atom": 0, "magnetic_order": "none"}, "notes_on_the_results": {"notes": ["The plasma frequency is 3.38 eV along a, 2.91 along b and 1.94 along c, with a root mean square of 2.81. On their own k-mesh, these sums have 0.47 states per eV and atom at the Fermi level.", "The resistivity times λ is 15.8 × 10⁻¹⁶ Ω m² along a, 25.6 along b and 47.5 along c, with a harmonic mean of 24.3."]}, "run_times": {"this_property": ["r²SCAN single point with band energies, 5 runs (11 atoms, 200 k-points): from 13 s (bands at 75 k-points) to 27 s (bands at 410 k-points) on 16 vCPUs (AMD EPYC), summing to 1.7 min.", "BoltzTraP2, band interpolation and Boltzmann transport, 3 runs (11 atoms, 7 bands): from 4 s (75 irreducible k-points) to 5 s (410 irreducible k-points) on 4 vCPUs (AMD EPYC), summing to 14 s.", "Together these used 28 vCPU-minutes."]}}